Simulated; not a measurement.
{"formula": "Y2BiAs", "space_group": "P6_3/mmc", "property": "orbital make-up of the electronic states", "method": {"name": "r²SCAN+rVV10, with Löwdin's projections of the states", "program": "our DFT code", "known_error": "In our tests on 61 crystals, our DFT code and VASP agreed within 0.05 eV on a centre and 1 point on a share nine times in ten, but another choice of orbitals often changes a share by 10 to 60% of itself, and typically moves a centre by 0.1 eV, or by 0.3 for an early metal's d and 0.7 for a metal's p."}, "notes": ["Our DFT code projects the states on free atoms' orbitals, made orthogonal by Löwdin's method, and our own script averages over energy, so counts and shares are approximate.", "A shell's centre is the mean energy of the middle 80% of its filled states, over all its element's atoms, and its marks are the means around their 10% and 90% points. Its count includes its share of the bonds, so a formally empty shell has one too.", "Energies are from the Fermi level, and states are counted down to −17 eV. A shell may have gaps between its marks, so its centre is a mean and needn't be a level. Weight in a distant band can pull a mark far out, and the centre too.", "Densities of states are of both spins, and are converged to about 5%, except beside narrow peaks and in dips. Those at the Fermi level are averaged over about 0.1 eV, so beside a steep edge they take in its tail.", "The rest of the states lies in shells that aren't named, such as most elements' outer s, or in no orbital, as between the atoms. Most metals' empty p shells aren't projected on, so their neighbours' counts and shares take in part of that weight.", "The d shell of Y is wide enough to take in part of the neighbours' states, so its weight in the filled states and at the Fermi level can be too high.", "These states are calculated without spin–orbit coupling, which would split Bi 6p."], "structure": {"cell": {"a": 4.245, "c": 14.293}, "sites": [["Y", "4f", "1/3", "2/3", 0.612], ["Bi", "2c", "1/3", "2/3", 0.25], ["As", "2a", 0, 0, 0]], "relaxed_in": "r²SCAN+rVV10", "starting_structure": "a calculated one from the Alexandria database"}, "values": {"filled_shells": {"Y 4d": {"electrons_per_atom": 1.9, "centre_eV": null, "lower_mark_eV": null, "upper_mark_eV": -0.9}, "Bi 6s": {"electrons_per_atom": 1.6, "centre_eV": -10.55, "lower_mark_eV": -11.0, "upper_mark_eV": -10.0}, "Bi 6p": {"electrons_per_atom": 3.8, "centre_eV": -2.0, "lower_mark_eV": -3.6, "upper_mark_eV": -0.8}, "As 4s": {"electrons_per_atom": 1.5, "centre_eV": -10.86, "lower_mark_eV": -11.2, "upper_mark_eV": -10.3}, "As 4p": {"electrons_per_atom": 4.0, "centre_eV": -2.83, "lower_mark_eV": -4.0, "upper_mark_eV": -1.8}}, "states_at_the_fermi_level_per_eV_per_atom": 0.17, "mean_states_per_eV_per_atom_in_ranges_from_the_fermi_level": {"−1.5 to 0 eV": 0.37, "−0.3 to 0 eV": 0.15, "0 to 0.3 eV": 0.2, "0 to 1.5 eV": 0.35}, "shares_at_the_fermi_level_percent": {"Y 4d": 66, "Bi 6p": 24, "As 4p": 7, "the rest": 3}, "states_at_the_fermi_level_per_eV_per_atom_of_its_element": {"Y 4d": 0.22, "Bi 6s": 0.001, "Bi 6p": 0.16, "As 4s": 0.001, "As 4p": 0.046}}, "ground_state": {"method": "r²SCAN+rVV10", "program": "our DFT code", "energy_above_hull_meV_per_atom": 48, "magnetic_order": "none"}, "notes_on_the_results": {"notes": ["Part of Y 4d lies far down, among the s bands, which pull its lower mark down to −8.6 eV, and can pull its centre too, which comes out at −2.70 eV, so neither is given as a value.", "Within 1.5 eV of the Fermi level the density of states, per eV and atom and averaged over about 0.1 eV, is highest (0.64) at the lower end of that range. Within 1.5 eV of the Fermi level it is lowest (0.15) at −0.15 eV.", "The remaining notes are on the crystal's structure and ground state.", "Spin–orbit coupling takes the ground state's density of states at the Fermi level from 0.17 to 0.20 per eV per atom."]}, "run_times": {"this_property": ["Our DFT code, r²SCAN+rVV10 single point with density of states (8 atoms, 300 k-points, 1,620-point k-mesh for the density of states): 15 s on 16 vCPUs (AMD EPYC)."]}}